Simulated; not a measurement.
{"formula": "Ir2WAl", "space_group": "P4/mmm", "property": "orbital make-up of the electronic states", "method": {"name": "r²SCAN, with Löwdin's projections of the states", "program": "our DFT code", "known_error": "In our tests on 61 crystals, our DFT code and VASP agreed within 0.05 eV on a centre and 1 point on a share nine times in ten, but another choice of orbitals often changes a share by 10 to 60% of itself, and typically moves a centre by 0.1 eV, or by 0.3 for an early metal's d and 0.7 for a metal's p."}, "notes": ["Our DFT code projects the states on free atoms' orbitals, made orthogonal by Löwdin's method, and our own script averages over energy, so counts and shares are approximate.", "A shell's centre is the mean energy of the middle 80% of its filled states, over all its element's atoms, and its marks are the means around their 10% and 90% points. Its count includes its share of the bonds, so a formally empty shell has one too.", "Energies are from the Fermi level, and states are counted down to −12 eV, or −17 for W 5d and Al 3p. A shell may have gaps between its marks, so its centre is a mean and needn't be a level. Weight in a distant band can pull a mark far out, and the centre too.", "Densities of states are of both spins, and are converged to about 5%, except beside narrow peaks and in dips. Those at the Fermi level are averaged over about 0.1 eV, so beside a steep edge they take in its tail.", "The rest of the states lies in shells that aren't named, such as most elements' outer s, or in no orbital, as between the atoms. Most metals' empty p shells aren't projected on, so their neighbours' counts and shares take in part of that weight.", "These states are calculated without spin–orbit coupling, which would split Ir 5d and W 5d."], "values": {"filled_shells": {"Ir 5d": {"electrons_per_atom": 8.0, "centre_eV": -3.87, "lower_mark_eV": -6.5, "upper_mark_eV": -1.5}, "W 5d": {"electrons_per_atom": 4.9, "centre_eV": -3.52, "lower_mark_eV": -6.4, "upper_mark_eV": -0.9}, "Al 3p": {"electrons_per_atom": 2.3, "centre_eV": -5.27, "lower_mark_eV": -9.1, "upper_mark_eV": -1.7}}, "states_at_the_fermi_level_per_eV_per_atom": 0.21, "mean_states_per_eV_per_atom_in_ranges_from_the_fermi_level": {"−1.5 to 0 eV": 0.47, "−0.3 to 0 eV": 0.23, "0 to 0.3 eV": 0.2, "0 to 1.5 eV": 0.55}, "shares_at_the_fermi_level_percent": {"W 5d": 45, "Ir 5d": 39, "Al 3p": 7, "the rest": 10}, "states_at_the_fermi_level_per_eV_per_atom_of_its_element": {"Ir 5d": 0.16, "W 5d": 0.37, "Al 3p": 0.054}}, "structure": {"cell": {"a": 2.838, "c": 7.02}, "sites": [["Ir", "2g", 0, 0, 0.2681], ["W", "1c", 0.5, 0.5, 0], ["Al", "1d", 0.5, 0.5, 0.5]], "relaxed_in": "r²SCAN", "starting_structure": "a calculated one from the Alexandria database"}, "ground_state": {"method": "r²SCAN", "program": "our DFT code", "energy_above_hull_meV_per_atom": 5, "magnetic_order": "none"}, "notes_on_the_results": {"notes": ["Within 1.5 eV of the Fermi level the density of states, per eV and atom and averaged over about 0.1 eV, is highest (0.99) at +1.10 eV. Within 1.5 eV of the Fermi level it is lowest (0.19) at +0.15 eV."]}, "run_times": {"this_property": ["Our DFT code, r²SCAN single point with density of states (4 atoms, 720 k-points, 5,290-point k-mesh for the density of states): 21 s on 4 vCPUs (AMD EPYC)."]}}